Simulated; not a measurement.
{"formula": "CaBi2O4", "space_group": "R3m", "property": "Bader charges", "method": {"name": "r²SCAN, with Bader's analysis of the density", "program": "our DFT code", "known_error": "In our tests on over 100 crystals, our DFT code's and VASP's mean charges of an element differed by 0.01 e in the median, and by about 0.3 e at most, in perchlorates, where our DFT code's match a calculation with all the electrons."}, "notes": ["Sites are numbered by element in the order of the structure's list, and are given only where an element's atoms differ by 0.05 e or more.", "A Bader charge is not an oxidation state: in a salt it's usually smaller, and in an alloy it also counts how the atoms share the space.", "Our own script averages the atoms' charges, and gives any maximum of the density on a bond between two like atoms of a non-metal or metalloid to those atoms.", "The values leave out spin–orbit coupling.", "The remaining notes are on the crystal's structure and ground state.", "The gap in r²SCAN is typically 20 to 30% too narrow, by our tests.", "With spin–orbit coupling a gap in r²SCAN is usually too narrow, so it needn't be nearer the real one than the gap without."], "values": {"mean_charges_e": {"Ca": 1.6, "Bi": 1.85, "O": -1.33}, "charges_of_unlike_sites_e": {"Bi1": 1.81, "Bi2": 1.87, "O1": -1.32, "O2": -1.28, "O3": -1.36, "O4": -1.31}, "mean_basin_volumes_Å3": {"Ca": 13.3, "Bi": 19.6, "O": 17.1}}, "structure": {"cell": {"a": 7.008, "c": 17.048}, "sites": [["Ca", "3a", 0, 0, 0], ["Ca", "3a", 0, 0, 0.3758], ["Bi", "3a", 0, 0, 0.6188], ["Bi", "9b", 0.1683, 0.8317, 0.8306], ["O", "3a", 0, 0, 0.2381], ["O", "3a", 0, 0, 0.7474], ["O", "9b", 0.1536, 0.8464, 0.0891], ["O", "9b", 0.1787, 0.8213, 0.5831]], "relaxed_in": "r²SCAN", "starting_structure": "a calculated one from the Materials Project"}, "ground_state": {"method": "r²SCAN", "program": "our DFT code", "energy_above_hull_meV_per_atom": 148, "magnetic_order": "none"}, "notes_on_the_results": {"notes": ["The remaining notes are on the crystal's structure and ground state.", "The crystal lies 148 meV per atom above another structure of this formula, one from the Materials Project in space group C2/c."]}, "run_times": {"this_property": ["Our DFT code, r²SCAN single point with Bader charges (14 atoms, 196 k-points): 27 s on 4 vCPUs (AMD EPYC)."]}}